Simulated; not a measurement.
{"formula": "PtAs2", "space_group": "Pa-3", "property": "sound speeds, the Debye temperature, and rough estimates of the thermal conductivity", "method": {"name": "Christoffel's equation for sound, starting from the crystal as relaxed in SCAN", "program": "VASP 6.6.1", "run_in": "SCAN", "by_quantity": ["Debye temperature, longitudinal speed of sound, transverse speed of sound: SCAN, from the elastic constants"], "in_general": "The elastic constants, from strained cells in the ground state's own method, give the speeds and the Debye temperature. Cahill's model gives the conductivity of a glass, and Slack's formula a rough one for the crystal, with no scattering calculated and the anharmonicity guessed from Poisson's ratio. In our test on 51 measured crystals, with r²SCAN's elastic constants, Slack's was typically off by a factor of 2.6, either way. The ground state's own program gives the stresses. Our own scripts fit the elastic constants to them, and apply the published formulas."}, "structure": {"cell": {"a": 5.97}, "sites": [["Pt", "4a", 0, 0, 0], ["As", "8c", 0.3834, 0.3834, 0.3834]], "relaxed_in": "SCAN", "starting_structure": "a measured one from the Crystallography Open Database"}, "values": {"longitudinal_sound_speed_of_a_polycrystal_in_km/s": 5.28, "shear_sound_speed_of_a_polycrystal_in_km/s": 3.11, "Debye_mean_of_the_sound_speeds_in_km/s": 3.43, "highest_sound_speed_in_any_direction_in_km/s": 5.7, "lowest_sound_speed_in_any_direction_in_km/s": 2.81, "acoustic_impedance_of_a_polycrystal_in_MRayl": 56.9, "Debye_temperature_from_the_elastic_constants_in_K": 391, "least_lattice_thermal_conductivity_at_300_K_by_Cahill's_model_in_W/(m_K)": 0.85, "lattice_thermal_conductivity_at_300_K_by_Slack's_formula_in_W/(m_K)": 18.0}, "notes_on_the_results": {"notes": ["Sound, from the elastic constants by VASP's SCAN: in a polycrystal 5.28 km/s lengthwise and 3.11 in shear, from a bulk modulus of 162 GPa, a shear modulus of 104 GPa and a density of 10.77 g/cm³. Its acoustic impedance is 56.9 MRayl.", "The three waves' speeds in km/s are 5.70, 2.81 and 2.81 along a. Over all directions they range from 2.81 to 5.70.", "Debye temperature: 391 K, from a mean speed of 3.43 km/s, which is over the single crystal's directions and weights the slowest waves most.", "Cahill's model gives 0.85 W/(m K) at 300 K for the conductivity that its lattice would have as a glass, which is roughly the least that it could have.", "Slack's formula gives 18 W/(m K) at 300 K, for 12 atoms in the primitive cell and a Grüneisen parameter of 1.43, which is only guessed from Poisson's ratio, 0.24. No scattering of phonons was calculated."]}, "run_times": {"this_calculation": ["The learned potential PET-OMat, finite-difference Hessian to precondition DFT's relaxation, 2 runs (12 atoms): 12 s each on 4 vCPUs (AMD EPYC).", "VASP, SCAN relaxation in a fixed cell for the elastic constants, 2 runs (12 atoms, 250 k-points, 3 steps): 6.3 to 7.3 min each on 32 vCPUs.", "Together these used 7.3 vCPU-hours."]}}